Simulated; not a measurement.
{"material": "amorphous SiO₂/largely crystalline HfO₂ with an oxide layer of 50% Ta and 50% Y", "family": "dipole layers between amorphous silica and largely crystalline hafnia", "design": {"dopant": "Y", "codopant": "Ta", "share": 50}, "added_cations_1e14_per_cm2": {"Ta": 3.63, "Y": 3.63}, "method": "Learned potentials made this structure. NEP89 quenched the two films, and PET-MAD relaxed them, and then, with every mass set to 25 u, melted the middle of the stack at 5000 K, held it at 3200 K for 4.5 ps, cooled it to 1400 K in 9 ps and then to 100 K, and relaxed it. r²SCAN at 500 eV (PAW, Γ point, dipole correction) then relaxed it for up to 12 steps, towards 0.12 eV/Å. Atoms tagged 0 stayed where the potentials put them, and those tagged 2 moved as one body. The undoped stacks' and crystalline oxides' values were calculated beforehand in the DFT code, with the same PAW files. A threshold shift is the vacuum step of a blank, which is the same stack with a layer of HfO₂, less this stack's.", "check_against_measurements": "This method missed its check: for six elements, differences between mean shifts were 0.32 V off, where 0.25 was allowed and predicting no change gives 0.44. That supports a large change's direction, and not its size. The other quantities are unchecked. Measured with Y alone, in other stacks: −0.14 V for 0.1 nm of its oxide, and −0.22 V for 0.7 nm (Zheng et al., IEEE Transactions on Electron Devices, 2022).", "limits": "There is no silicon channel, gate metal or fixed charge, and the layer was put at the interface by hand. The potentials have no explicit long-range electrostatics. PET-MAD's energies favour large dipoles more than r²SCAN's do, so it probably exaggerates differences between layers. The slab's free faces can set its gap. The melt's height is fixed by an assumed volume for each oxide, which the added thickness mostly repeats.", "note": "This is one small glass. Its step scatters from glass to glass by 0.6 to 1.2 V, depending on the layer, so only the mean of many is a prediction. A state's shares are as the DFT code divides it among the atoms, and another division would give other shares.", "zero_of_the_shifts": "The blank only adds HfO₂ to HfO₂, which should shift nothing, yet its vacuum step lies 0.26 ± 0.05 V from that of the stack with no layer, for an unknown cause. So the zero of these shifts is unsure by about that much, and those from the blank were mostly more negative than the measured ones. This layer's mean shift is negative from the blank and positive from the stack with no layer, so the calculation doesn't show which way it moves a threshold.", "threshold_shift_of_all_cells_V": {"mean": -0.255, "standard_error": 0.076, "cells": 125, "mean_from_the_stack_with_no_layer": 0.014}, "r2SCAN": {"vacuum_step_hafnia_less_silica_eV": -1.427, "slab_gap_eV": 3.605, "highest_filled_state_shares": {"O": 0.95, "Si": 0.03, "Hf": 0.0, "Y": 0.02, "Ta": 0.0}, "lowest_empty_state_shares": {"O": 0.36, "Si": 0.01, "Hf": 0.09, "Y": 0.0, "Ta": 0.54}, "threshold_shift_V": 0.451, "largest_force_left_eV_per_angstrom": 0.834, "dopants": {"Ta": {"effective_coordination_number": 4.91, "oxygen_bond_angstrom": 1.933, "share_of_its_oxygens_on_Si": 0.35, "share_of_its_oxygens_on_Hf": 0.6}, "Y": {"effective_coordination_number": 4.97, "oxygen_bond_angstrom": 2.227, "share_of_its_oxygens_on_Si": 0.42, "share_of_its_oxygens_on_Hf": 0.42}}, "Si_O_Si_bridges": 40, "oxygens_on_one_Si": 16, "O_O_bonds": 0}, "structure_from_the_learned_potentials": {"cell_angstrom": [10.5, 10.5, 30.0], "elements": "O O O O O O Si O Si Si Si O O O O O Si Si Si O O O O O O Si Si Si O O O Si O O O O Si O O O O Si O O O O Si Si O O Si Si O O Si O O O O O Si Si Si Si O O O Si O O O Si O O Hf O O Hf O Hf O O O Hf O Hf O O O O Hf O Hf Hf Hf Hf O O O O O O Hf O O O Hf O Hf O O O O Hf O O Hf Hf O O O Hf O O Hf O Hf O O O Hf Hf O O O Hf Hf O O O O Hf O O Y O O Ta Y O O O Y O O O O Y Ta Ta O O O O Ta O O O", "tags": "101110011011010001010010011000100001011110010000100011110011111001010101211122122221221112212111211211222111121122221212211221122111221221112221111111111111111111111111", "positions_angstrom": [[8.022, 2.795, 9.833], [5.072, 6.774, 6.712], [4.898, 3.982, 10.771], [5.496, 3.872, 13.372], [2.113, 4.593, 18.707], [7.881, 7.636, 6.375], [1.552, 8.604, 6.718], [5.076, 6.604, 10.26], [4.143, 5.324, 10.082], [4.148, 9.952, 6.55], [7.497, 0.771, 11.868], [2.191, 6.491, 16.739], [2.979, 3.093, 6.62], [9.921, 9.318, 15.04], [3.766, 5.393, 8.442], [9.77, 1.144, 8.807], [4.413, 2.364, 6.851], [6.434, 8.518, 15.419], [8.202, 1.289, 9.211], [2.906, 5.563, 11.134], [1.189, 4.68, 8.202], [5.832, 3.13, 6.543], [1.825, 0.421, 12.403], [2.469, 7.542, 7.582], [9.342, 5.638, 5.654], [1.842, 6.793, 11.429], [1.44, 9.589, 11.571], [9.357, 4.074, 6.101], [6.7, 7.83, 8.567], [0.802, 9.751, 7.581], [7.184, 9.959, 15.503], [0.252, 5.694, 9.062], [4.373, 0.968, 6.003], [9.897, 6.681, 8.062], [2.63, 5.498, 6.119], [7.348, 5.53, 9.464], [3.447, 0.871, 9.004], [4.003, 1.758, 14.099], [0.717, 9.882, 10.165], [7.492, 4.375, 11.671], [0.942, 6.711, 10.087], [7.42, 2.819, 6.823], [1.883, 1.278, 8.821], [1.908, 3.997, 15.973], [0.444, 3.66, 6.013], [4.423, 2.023, 8.44], [1.805, 4.212, 6.745], [0.62, 0.262, 8.821], [7.097, 7.699, 11.171], [3.784, 10.035, 8.143], [9.432, 7.019, 6.522], [6.34, 7.835, 6.989], [2.454, 8.32, 11.441], [9.768, 4.785, 10.011], [6.605, 6.91, 9.873], [0.056, 5.03, 17.545], [8.34, 2.939, 5.415], [7.462, 1.465, 7.756], [1.244, 2.87, 13.476], [3.682, 0.835, 10.582], [0.983, 3.05, 15.047], [8.223, 4.356, 10.182], [1.694, 5.074, 17.16], [3.541, 6.37, 7.168], [8.438, 3.956, 7.499], [7.634, 0.275, 10.285], [2.795, 9.296, 5.845], [6.109, 3.562, 11.905], [5.598, 9.187, 6.425], [8.637, 7.623, 13.077], [0.24, 7.899, 5.978], [7.211, 8.303, 12.651], [7.819, 2.996, 22.567], [1.406, 1.507, 15.571], [0.002, 8.244, 19.415], [9.376, 1.095, 17.243], [7.819, 9.997, 22.568], [3.98, 1.242, 23.064], [1.715, 1.563, 18.378], [1.315, 6.491, 24.159], [7.863, 1.244, 24.524], [10.347, 6.493, 22.765], [10.346, 2.993, 22.767], [7.642, 2.943, 20.292], [2.61, 4.742, 24.535], [1.316, 2.991, 24.16], [9.011, 6.371, 19.029], [3.786, 8.245, 21.0], [6.678, 4.787, 20.086], [7.862, 4.743, 24.522], [6.57, 2.99, 24.154], [6.896, 10.191, 18.269], [9.233, 4.742, 23.052], [2.856, 3.027, 20.24], [8.981, 6.386, 16.89], [7.586, 9.921, 20.325], [0.169, 1.242, 24.58], [9.121, 4.652, 20.939], [9.189, 9.897, 19.054], [5.423, 1.241, 24.585], [6.294, 7.878, 13.91], [6.629, 8.177, 20.262], [1.316, 9.99, 24.16], [0.168, 4.743, 24.581], [2.569, 6.495, 22.578], [4.293, 6.433, 18.809], [8.391, 2.949, 16.748], [7.688, 4.847, 16.955], [5.475, 1.111, 18.502], [10.345, 9.991, 22.769], [3.517, 1.236, 20.923], [3.822, 10.303, 18.604], [5.094, 9.991, 22.772], [6.569, 6.49, 24.153], [2.61, 1.245, 24.536], [5.422, 8.24, 24.585], [7.647, 6.534, 20.516], [9.233, 1.242, 23.052], [0.852, 10.171, 20.098], [2.568, 2.996, 22.577], [7.82, 6.495, 22.567], [2.954, 6.53, 20.278], [6.851, 2.652, 18.278], [2.61, 8.244, 24.534], [3.982, 8.241, 23.062], [9.122, 8.195, 20.957], [10.295, 1.232, 19.167], [5.422, 4.741, 24.585], [7.862, 8.243, 24.522], [7.576, 7.72, 16.374], [2.808, 9.907, 20.361], [8.595, 9.715, 16.911], [0.168, 8.24, 24.582], [5.094, 2.991, 22.772], [9.013, 1.341, 20.806], [6.57, 9.99, 24.154], [9.233, 8.241, 23.052], [0.818, 6.269, 20.206], [6.439, 1.189, 20.402], [5.033, 8.382, 16.1], [5.094, 6.49, 22.77], [3.98, 4.741, 23.064], [2.568, 9.998, 22.578], [0.777, 3.063, 20.229], [5.46, 4.638, 18.142], [3.645, 4.721, 20.958], [4.742, 4.14, 16.145], [2.659, 0.862, 16.875], [10.499, 0.663, 13.717], [10.031, 6.416, 15.209], [8.876, 1.249, 12.506], [4.356, 2.874, 18.944], [3.105, 2.117, 12.232], [7.01, 2.329, 15.471], [4.504, 1.405, 16.623], [9.954, 8.177, 17.49], [9.209, 3.161, 18.837], [3.474, 8.048, 17.389], [5.25, 2.815, 15.0], [10.498, 4.676, 19.53], [9.907, 3.152, 15.414], [2.239, 9.674, 16.502], [6.319, 1.936, 11.906], [1.018, 6.676, 12.825], [10.246, 7.754, 13.918], [7.039, 9.897, 12.583], [0.237, 9.179, 12.598], [2.052, 8.175, 19.213]]}, "structure_after_r2SCAN": {"cell_angstrom": [10.5, 10.5, 30.0], "elements": "O O O O O O Si O Si Si Si O O O O O Si Si Si O O O O O O Si Si Si O O O Si O O O O Si O O O O Si O O O O Si Si O O Si Si O O Si O O O O O Si Si Si Si O O O Si O O O Si O O Hf O O Hf O Hf O O O Hf O Hf O O O O Hf O Hf Hf Hf Hf O O O O O O Hf O O O Hf O Hf O O O O Hf O O Hf Hf O O O Hf O O Hf O Hf O O O Hf Hf O O O Hf Hf O O O O Hf O O Y O O Ta Y O O O Y O O O O Y Ta Ta O O O O Ta O O O", "tags": "101110011011010001010010011000100001011110010000100011110011111001010101211122122221221112212111211211222111121122221212211221122111221221112221111111111111111111111111", "positions_angstrom": [[8.048, 2.767, 9.86], [5.072, 6.774, 6.712], [4.926, 3.903, 10.656], [5.202, 3.42, 13.219], [2.369, 4.338, 18.51], [7.881, 7.636, 6.375], [1.552, 8.604, 6.718], [5.116, 6.56, 10.264], [4.191, 5.274, 10.046], [4.148, 9.952, 6.55], [7.448, 0.596, 11.776], [2.489, 6.169, 16.447], [2.979, 3.093, 6.62], [10.191, 9.068, 14.999], [3.766, 5.393, 8.442], [9.77, 1.144, 8.807], [4.413, 2.364, 6.851], [6.651, 8.31, 15.304], [8.202, 1.289, 9.211], [2.969, 5.496, 11.095], [1.189, 4.68, 8.202], [5.832, 3.13, 6.543], [1.84, 0.3, 12.433], [2.469, 7.542, 7.582], [9.342, 5.638, 5.654], [1.942, 6.736, 11.373], [1.503, 9.506, 11.524], [9.357, 4.074, 6.101], [6.7, 7.83, 8.567], [0.802, 9.751, 7.581], [7.496, 9.703, 15.295], [0.252, 5.694, 9.062], [4.373, 0.968, 6.003], [9.897, 6.681, 8.062], [2.63, 5.498, 6.119], [7.311, 5.436, 9.421], [3.447, 0.871, 9.004], [3.717, 1.538, 14.417], [0.756, 9.867, 10.149], [7.403, 4.281, 11.69], [0.985, 6.688, 10.072], [7.42, 2.819, 6.823], [1.883, 1.278, 8.821], [2.072, 3.586, 15.876], [0.444, 3.66, 6.013], [4.423, 2.023, 8.44], [1.805, 4.212, 6.745], [0.62, 0.262, 8.821], [7.261, 7.535, 11.112], [3.784, 10.035, 8.143], [9.432, 7.019, 6.522], [6.34, 7.835, 6.989], [2.549, 8.264, 11.37], [9.742, 4.81, 10.038], [6.633, 6.846, 9.829], [0.316, 4.832, 17.35], [8.34, 2.939, 5.415], [7.462, 1.465, 7.756], [1.354, 2.908, 13.299], [3.667, 0.818, 10.585], [1.0, 2.878, 14.853], [8.205, 4.329, 10.215], [1.948, 4.797, 16.959], [3.541, 6.37, 7.168], [8.438, 3.956, 7.499], [7.64, 0.181, 10.191], [2.795, 9.296, 5.845], [6.043, 3.388, 11.807], [5.598, 9.187, 6.425], [8.708, 7.62, 13.071], [0.24, 7.899, 5.978], [7.254, 8.16, 12.579], [8.116, 2.631, 22.38], [1.234, 1.258, 15.265], [0.266, 7.949, 19.227], [9.559, 0.827, 17.024], [8.116, 9.632, 22.381], [4.278, 0.877, 22.877], [1.968, 1.234, 17.896], [1.612, 6.126, 23.972], [8.16, 0.879, 24.337], [10.644, 6.128, 22.578], [10.643, 2.628, 22.58], [7.944, 2.592, 20.12], [2.907, 4.377, 24.348], [1.612, 2.626, 23.973], [9.266, 6.006, 18.859], [4.052, 7.857, 20.824], [6.955, 4.452, 19.978], [8.159, 4.378, 24.336], [6.867, 2.626, 23.967], [7.181, 9.918, 18.124], [9.53, 4.377, 22.865], [3.13, 2.682, 20.1], [9.141, 6.073, 16.73], [7.894, 9.62, 20.133], [0.466, 0.877, 24.393], [9.429, 4.293, 20.758], [9.503, 9.602, 18.856], [5.72, 0.876, 24.398], [6.358, 7.651, 13.82], [6.954, 7.852, 20.056], [1.613, 9.626, 23.973], [0.466, 4.378, 24.394], [2.866, 6.13, 22.391], [4.526, 6.142, 18.597], [8.507, 2.65, 16.611], [7.842, 4.56, 16.88], [5.647, 0.75, 18.443], [10.642, 9.626, 22.582], [3.823, 0.884, 20.722], [4.218, 9.801, 18.556], [5.39, 9.626, 22.585], [6.866, 6.125, 23.966], [2.907, 0.88, 24.35], [5.719, 7.875, 24.398], [7.929, 6.201, 20.35], [9.53, 0.877, 22.865], [1.175, 9.912, 19.83], [2.865, 2.631, 22.39], [8.117, 6.13, 22.38], [3.205, 6.185, 20.076], [7.086, 2.312, 18.165], [2.907, 7.879, 24.347], [4.279, 7.876, 22.876], [9.428, 7.862, 20.77], [10.632, 0.958, 18.886], [5.72, 4.376, 24.398], [8.159, 7.878, 24.335], [7.764, 7.46, 16.24], [3.106, 9.533, 20.182], [8.836, 9.418, 16.785], [0.465, 7.875, 24.395], [5.391, 2.626, 22.585], [9.318, 1.014, 20.579], [6.867, 9.625, 23.967], [9.53, 7.876, 22.865], [1.07, 5.944, 20.049], [6.718, 0.852, 20.28], [5.288, 8.337, 16.052], [5.391, 6.126, 22.584], [4.278, 4.376, 22.877], [2.865, 9.633, 22.391], [1.075, 2.705, 19.95], [5.708, 4.346, 18.095], [3.928, 4.383, 20.762], [4.968, 3.975, 16.048], [2.847, 0.749, 16.256], [10.411, 0.382, 13.629], [10.103, 6.119, 15.006], [8.806, 1.065, 12.451], [4.603, 2.56, 18.805], [3.122, 2.019, 12.307], [7.106, 2.151, 15.258], [4.772, 1.213, 16.548], [10.168, 7.831, 17.33], [9.478, 2.88, 18.609], [3.683, 7.806, 17.191], [5.3, 2.533, 15.034], [10.762, 4.378, 19.311], [9.948, 3.077, 15.252], [2.68, 9.506, 16.038], [6.297, 1.772, 11.761], [1.184, 6.543, 12.785], [10.365, 7.543, 13.831], [6.925, 9.729, 12.456], [0.281, 8.99, 12.477], [2.298, 7.834, 19.019]]}, "run_times": ["melt and quench of 2 cells with the learned potential PET-MAD, 64 runs (168 atoms): 2,266 to 6,217 s each on 4 vCPUs (AMD EPYC, Intel Xeon).", "r²SCAN relaxation, 128 runs (168 atoms): 132 to 744 s each on 16 vCPUs (AMD EPYC, Intel Xeon).", "HSE06 single point, 4 runs (168 atoms): 416 to 631 s each on 16 vCPUs (AMD EPYC)."]}